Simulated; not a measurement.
{"material": "amorphous Ge₃₄Te₄₅S₂₁", "family": "selector and phase-change alloys", "design": {"base": "Te", "second": "Ge", "second_percent": 34, "third": "S", "third_percent": 21, "fourth": null, "fourth_percent": 0}, "nominal_atomic_percent": {"Ge": 34.0, "S": 21.0, "Te": 45.0}, "method": "One cell of this glass, which learned potentials quenched from the melt and DFT then relaxed. One cell's values scatter about the glass's. The melts were cooled under a load, which was chosen to bring six trial glasses near their measured densities. So fast a quench leaves more disorder than a real glass has, and the composition may really crystallise or unmix. VASP then calculated the cells in r²SCAN+rVV10 at one k-point, without spin. A cell counts as relaxed if no force is over 0.15 eV/Å. A learned potential proposes how the ions follow a strain or a field, and directions in which it slides are pinned. That can leave one cell's modulus a fifth too high. The moduli are Voigt's averages, an upper bound. Neighbours are counted within 0.4 Å of the sum of their covalent radii but not across four-membered rings, and their means are over the atoms. The mean bond length averages each kind of bond's median. The formation energy is from the elements' crystals and molecules, whose runs had their own cutoff and k-meshes, with no correction. The electrons' responses are plain r²SCAN's. The spectrum is of independent electrons on a finer mesh, with the empty bands raised by HSE06's shift. Tauc's line is fitted where α is 100,000 to 400,000 per cm. The index is at 1550 nm, from that spectrum alone. The index leaves out the defects' absorption, below the Tauc gap or under 0.25 eV in r²SCAN. A nearly gapless cell's index can be a fifth from the others'.", "check_against_measurements": {"summary": "Against measurements on chalcogenide films and glasses, this method's mean error, and its root-mean-square error in a change, were: density 3% low and 4% (32 cases, and 1 with no value); Young's modulus 14% low and 20% (32 cases); index 7% high and 11% (18 cases); dielectric constant κ 4% high and 24% (8 cases, and 2 with no value); Tauc gap 22% low and 29% (27 cases). Over amorphous materials of all sorts, they were 1% high and 2% for 50 bond lengths, and 1% high and 13% for 53 coordination numbers. Between like materials the Tauc gap did no better than predicting no change. There were too few cases to judge dielectric constant κ. No formation energy or thermal conductivity was compared.", "properties": {"density": {"bar": "met", "least_change_taken_as_resolved": "10%"}, "Young's modulus": {"bar": "missed, with an error in a change of 20%, against a bar of 13% and 44% for predicting no change", "least_change_taken_as_resolved": "22%"}, "refractive index": {"bar": "missed, with an error in a change of 11%, against a bar of 3.5% and 22% for predicting no change", "least_change_taken_as_resolved": "13%"}, "mean bond length": {"bar": "missed, with an error in a change of 2.7% among films, against a bar of 2% and 22% for predicting no change", "least_change_taken_as_resolved": "4%"}, "mean coordination number": {"bar": "missed, with an error in a change of 13% (15% among films), against a bar of 10% and 69% for predicting no change", "least_change_taken_as_resolved": "17%"}}, "failed": {"Tauc gap, between like materials": "an error in a change of 29%, against a bar of 9% and 24% for predicting no change"}}, "atoms_in_the_cell": {"Ge": 34, "S": 21, "Te": 45}, "density_g_per_cm3": 4.801, "youngs_modulus_gpa": 22.216, "mean_coordination": 2.72, "mean_bond_length_angstrom": 2.532, "formation_energy_ev_per_atom": -0.033, "static_dielectric_constant": 25.912, "refractive_index": 4.055, "tauc_gap_ev": 0.425, "bulk_modulus_gpa": 16.91, "shear_modulus_gpa": 8.671, "electronic_dielectric_constant": 14.286, "hse06_gap_between_levels_at_gamma_ev": 0.7, "failures": [], "structure_from_the_learned_potential": {"cubic_cell_side_angstrom": 14.539, "positions_angstrom": {"Ge": [[3.378, 0.725, 0.736], [8.12, 12.942, 9.933], [12.115, 7.967, 8.3], [6.135, 10.064, 8.479], [9.633, 1.569, 11.364], [2.232, 7.079, 2.19], [0.357, 0.568, 11.958], [3.412, 9.906, 3.687], [5.341, 11.413, 11.662], [0.861, 6.231, 4.104], [7.833, 8.898, 11.09], [1.646, 4.548, 12.706], [12.409, 2.629, 4.981], [10.545, 0.843, 7.418], [8.544, 2.117, 0.549], [11.364, 11.601, 3.837], [6.624, 3.303, 3.879], [2.656, 9.309, 7.223], [9.696, 7.97, 4.188], [2.685, 0.756, 7.952], [1.079, 11.385, 11.273], [4.606, 6.583, 4.612], [13.678, 1.254, 9.841], [13.049, 6.191, 5.064], [12.623, 14.136, 6.899], [11.236, 9.36, 1.081], [2.228, 8.13, 13.187], [1.875, 3.317, 5.176], [0.569, 7.977, 9.978], [12.72, 12.322, 1.778], [3.42, 11.785, 7.341], [4.941, 0.935, 5.474], [4.805, 3.298, 13.476], [8.108, 10.407, 2.108]], "S": [[10.299, 2.231, 5.677], [13.282, 4.322, 6.306], [7.03, 10.369, 12.708], [5.061, 8.759, 4.73], [0.939, 4.147, 3.26], [3.234, 3.04, 0.479], [12.957, 8.127, 6.167], [13.6, 6.507, 9.226], [5.716, 11.733, 7.062], [2.87, 9.153, 1.646], [4.542, 10.059, 10.078], [11.528, 9.316, 3.362], [4.155, 5.912, 2.535], [8.196, 10.698, 9.358], [6.085, 13.369, 10.794], [13.709, 0.83, 5.344], [13.751, 13.761, 8.768], [8.071, 8.248, 2.626], [0.83, 9.7, 8.596], [9.645, 10.794, 0.51], [13.111, 10.431, 0.574]], "Te": [[12.238, 11.629, 6.313], [12.013, 10.209, 9.509], [2.522, 5.915, 6.163], [13.88, 12.894, 12.734], [10.533, 2.797, 13.511], [11.718, 14.325, 0.442], [7.919, 4.27, 1.849], [8.293, 14.079, 7.56], [13.679, 4.342, 11.67], [12.18, 3.111, 2.485], [14.353, 9.07, 12.223], [6.149, 6.406, 11.213], [6.488, 1.262, 13.719], [10.032, 13.548, 11.609], [9.194, 9.261, 6.397], [3.2, 11.691, 13.199], [7.278, 2.525, 10.724], [4.932, 2.066, 7.798], [4.682, 12.158, 3.257], [0.649, 12.699, 2.495], [14.243, 2.434, 13.678], [9.256, 14.496, 1.852], [1.213, 9.809, 4.989], [3.517, 2.825, 11.205], [10.984, 6.971, 0.183], [3.051, 0.234, 12.461], [2.804, 13.817, 5.6], [5.245, 5.818, 13.806], [0.865, 0.812, 1.819], [11.012, 2.678, 9.312], [6.726, 5.391, 5.556], [5.923, 11.22, 0.98], [1.035, 2.637, 8.628], [8.748, 5.475, 11.745], [8.755, 11.826, 4.217], [2.627, 6.637, 10.843], [9.682, 7.045, 8.032], [2.815, 13.2, 9.462], [6.097, 7.52, 8.059], [10.984, 5.635, 3.496], [8.293, 3.547, 8.322], [7.37, 0.817, 4.454], [0.728, 6.417, 0.215], [10.315, 7.826, 12.058], [4.07, 2.533, 3.616]]}}, "structure_relaxed_by_dft": {"cubic_cell_side_angstrom": 14.538, "positions_angstrom": {"Ge": [[3.264, 0.817, 0.68], [8.182, 12.855, 9.906], [12.064, 7.904, 8.273], [6.184, 10.06, 8.426], [9.633, 1.413, 11.352], [2.241, 7.032, 2.183], [0.279, 0.697, 12.057], [3.41, 9.882, 3.62], [5.425, 11.317, 11.69], [0.83, 6.24, 4.092], [7.805, 8.764, 11.065], [1.603, 4.714, 12.649], [12.366, 2.667, 4.984], [10.482, 0.863, 7.389], [8.55, 2.087, 0.554], [11.357, 11.628, 3.853], [6.685, 3.29, 3.913], [2.619, 9.226, 7.141], [9.741, 8.012, 4.224], [2.596, 0.723, 7.933], [1.166, 11.427, 11.256], [4.598, 6.581, 4.637], [13.611, 1.302, 9.91], [13.022, 6.203, 5.061], [12.572, 14.181, 6.908], [11.282, 9.392, 1.098], [2.197, 8.194, 13.182], [1.925, 3.288, 5.121], [0.511, 8.049, 9.945], [12.742, 12.385, 1.822], [3.46, 11.725, 7.289], [4.932, 0.892, 5.459], [4.857, 3.393, 13.602], [8.131, 10.417, 2.132]], "S": [[10.245, 2.262, 5.658], [13.251, 4.329, 6.314], [7.063, 10.198, 12.747], [5.04, 8.769, 4.733], [0.918, 4.147, 3.261], [3.175, 3.146, 0.493], [13.009, 8.133, 6.194], [13.617, 6.49, 9.192], [5.769, 11.753, 7.023], [2.944, 9.077, 1.578], [4.611, 10.011, 10.056], [11.577, 9.331, 3.39], [4.16, 5.863, 2.574], [8.247, 10.638, 9.324], [6.188, 13.276, 10.863], [13.662, 0.855, 5.339], [13.694, 13.828, 8.805], [8.117, 8.251, 2.637], [0.826, 9.756, 8.548], [9.696, 10.845, 0.553], [13.171, 10.471, 0.638]], "Te": [[12.263, 11.679, 6.33], [11.877, 10.071, 9.603], [2.503, 5.907, 6.174], [14.024, 12.91, 12.803], [10.526, 2.708, 13.466], [11.747, 14.318, 0.376], [7.91, 4.26, 1.819], [8.232, 14.063, 7.577], [13.623, 4.455, 11.665], [12.145, 3.11, 2.487], [14.316, 9.115, 12.2], [6.169, 6.254, 11.232], [6.438, 1.215, 13.854], [10.144, 13.385, 11.548], [9.198, 9.274, 6.417], [3.299, 11.72, 13.161], [7.218, 2.294, 10.749], [4.846, 2.038, 7.769], [4.657, 12.157, 3.198], [0.694, 12.766, 2.505], [14.136, 2.594, 13.735], [9.299, 14.472, 1.818], [1.204, 9.871, 4.912], [3.743, 3.049, 11.221], [10.952, 7.018, 0.168], [2.972, 0.514, 12.284], [2.782, 13.787, 5.533], [5.267, 5.956, 13.845], [0.826, 0.891, 1.882], [11.033, 2.625, 9.336], [6.744, 5.44, 5.607], [5.967, 11.234, 0.963], [1.034, 2.646, 8.705], [8.737, 5.309, 11.951], [8.736, 11.763, 4.307], [2.593, 6.736, 10.785], [9.691, 6.909, 7.931], [2.855, 13.172, 9.424], [6.048, 7.523, 7.97], [10.93, 5.647, 3.508], [8.169, 3.523, 8.447], [7.367, 0.747, 4.419], [0.671, 6.455, 0.209], [10.347, 7.721, 11.965], [4.145, 2.481, 3.562]]}}, "run_times": ["melt and quench on a learned NEP in LAMMPS, and an anneal on PET-MAD-S 1.6, 6 runs (100 atoms): 1,249 to 1,639 s each on 4 vCPUs (AMD EPYC).", "r²SCAN+rVV10 relaxation in VASP, 6 runs (100 atoms): 633 to 3,570 s each on 16 vCPUs (AMD EPYC).", "r²SCAN response to a field in VASP, 4 runs (100 atoms): 1,752 to 4,206 s each on 16 vCPUs (AMD EPYC, Intel Xeon).", "r²SCAN+rVV10 force constants in VASP, 4 runs (100 atoms): 494 to 887 s each on 16 vCPUs (AMD EPYC, Intel Xeon).", "r²SCAN+rVV10 elastic constants in VASP, 6 runs (100 atoms): 910 to 1,746 s each on 16 vCPUs (AMD EPYC, Intel Xeon).", "HSE06 levels in VASP, 4 runs (100 atoms): 192 to 328 s each on 16 vCPUs (AMD EPYC, Intel Xeon).", "r²SCAN optical spectrum in VASP, 4 runs (100 atoms): 498 to 1,010 s each on 16 vCPUs (AMD EPYC, Intel Xeon)."]}